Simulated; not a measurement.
{"formula": "LaNiB4", "space_group": "I4/mmm", "property": "electric field gradients and quadrupole couplings", "method": {"name": "r²SCAN", "program": "our DFT code", "known_error": "In our tests on 74 crystals, 83 quadrupole couplings of various elements lay typically 10% from the measured ones, and within 25% four times in five, though small ones can be far off."}, "notes": ["The gradients are for atoms at rest. Vzz is the tensor's principal value of largest size. A coupling is the size of eQVzz/h, for the isotope's tabulated quadrupole moment Q (Stone, IAEA, INDC(NDS)-0833, 2021). A site's number counts its element's sites in the structure's order.", "The gradient at Ni is less sure than the known error says. In our repeats of gradients over 0.3 × 10²¹ V/m² that passed our other checks, our DFT code's and VASP's sizes differed by over a quarter at 17 of 48 sites of Ni and 12 of 44 of Ir, against 4% of all others."], "caution": "Some of these results are doubtful; see the notes after them.", "values": {"sites": {"La1": {"Vzz_1e21_V_per_m2": -0.9, "asymmetry": 0.0, "isotope": "139La", "quadrupole_coupling_size_MHz": 4.51, "highest_NQR_line_MHz": 0.966}, "La2": {"Vzz_1e21_V_per_m2": -2.52, "asymmetry": 0.0, "isotope": "139La", "quadrupole_coupling_size_MHz": 12.6, "highest_NQR_line_MHz": 2.69}, "Ni": {"Vzz_1e21_V_per_m2": -2.86, "asymmetry": 0.77, "isotope": "61Ni", "quadrupole_coupling_size_MHz": 11.2, "highest_NQR_line_MHz": 6.12}, "B1": {"Vzz_1e21_V_per_m2": 0.71, "asymmetry": 0.58, "Vzz_axis": "at right angles to c", "isotope": "11B", "quadrupole_coupling_size_MHz": 0.695, "highest_NQR_line_MHz": 0.366}, "B2": {"Vzz_1e21_V_per_m2": -0.85, "asymmetry": 0.86, "Vzz_axis": "at 34° to its shortest bond (to B)", "isotope": "11B", "quadrupole_coupling_size_MHz": 0.834, "highest_NQR_line_MHz": 0.466}}}, "structure": {"cell": {"a": 7.763, "c": 8.707}, "sites": [["La", "4d", 0, 0.5, 0.25], ["La", "4e", 0, 0, 0.2937], ["Ni", "8i", 0.2264, 0, 0], ["B", "16l", 0.2223, 0.3864, 0], ["B", "16m", 0.2356, 0.2356, 0.1503]], "relaxed_in": "r²SCAN", "starting_structure": "a guess, made by putting other elements into another crystal's structure, and relaxing or resizing it with learned potentials"}, "ground_state": {"method": "r²SCAN", "program": "our DFT code", "energy_above_hull_meV_per_atom": 28, "magnetic_order": "none"}, "notes_on_the_results": {"notes": ["By Löwdin's projections, B1's p orbital along the axis of Vzz holds 0.81 electrons, and the two across it 0.86 each on average; B2's p orbital along the axis of Vzz holds 0.87 electrons, and the two across it 0.85 each on average. These counts move charge from anions to cations, so they compare only between sites with like neighbours, and to about 0.03 electron. In our tests an imbalance of under 0.2 electron followed the gradient poorly.", "At La1, La2 and Ni, a coarser mesh of k-points may change the gradient by up to a quarter, or by 0.04 × 10²¹ V/m² where it is small.", "Where the asymmetry is near 1, Vzz's sign and axis say little."]}, "run_times": {"this_property": ["Our DFT code, r²SCAN single point with electric field gradients, 2 runs (24 atoms): 10 s (7×7×7 k-mesh) and 15 s (9×9×9 k-mesh) on 16 vCPUs (AMD EPYC).", "Our DFT code, r²SCAN single point (24 atoms, 7×7×7 k-mesh): 11 s on 16 vCPUs (AMD EPYC).", "Together these used 9.6 vCPU-minutes."]}}